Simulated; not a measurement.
{"material": "amorphous Si₃₈B₃₄Al₂₈ oxide", "nominal_atomic_percent": {"Al": 10.41, "B": 12.64, "O": 62.83, "Si": 14.13}, "how_its_cells_were_made": "The learned potential PET-MAD-S 1.6 cooled 6 melts of about 100 atoms (starting temperature 4200 to 4500 K) at 120 K/ps, with its pressure corrected to DFT's, to 45% of their starting temperature, and then to 300 K in a few ps. VASP, in r²SCAN+rVV10 without spin, then relaxed each glass's atoms and volume at 0 K. Springs kept the hot anions from pairing. So fast a quench leaves more disorder than a real glass has, and the composition may really crystallise or unmix.", "cell": "Number 1 of 6. One cell's values scatter about the glass's.", "atoms_in_the_cell": {"Al": 10, "B": 12, "O": 61, "Si": 14}, "structure": {"method": "A learned potential's quench, last relaxed in r²SCAN+rVV10 by our DFT code.", "cubic_cell_side_angstrom": 11.189, "positions_angstrom": {"Al": [[6.77, 1.78, 6.67], [4.77, 3.28, 3.05], [2.05, 7.31, 10.41], [7.61, 7.52, 2.08], [2.03, 2.73, 9.92], [2.63, 7.88, 5.6], [2.37, 3.73, 1.1], [10.24, 3.46, 1.62], [4.25, 1.26, 0.4], [4.29, 2.13, 8.73]], "B": [[0.33, 9.43, 4.73], [6.34, 1.13, 2.23], [0.33, 5.1, 10.94], [6.49, 10.76, 4.46], [9.08, 5.4, 3.12], [6.06, 5.78, 3.77], [0.25, 3.81, 8.09], [8.56, 1.56, 9.01], [9.64, 5.84, 5.56], [1.42, 1.66, 7.89], [1.74, 9.08, 7.88], [0.18, 9.23, 8.98]], "O": [[0.63, 6.37, 10.96], [3.64, 4.75, 0.52], [3.91, 7.74, 4.46], [5.95, 0.51, 5.65], [0.81, 10.75, 4.73], [1.16, 8.41, 4.86], [3.45, 3.66, 9.26], [7.63, 9.6, 9.74], [1.0, 1.33, 6.69], [6.13, 0.41, 3.31], [10.28, 9.25, 9.71], [2.67, 2.16, 0.29], [7.46, 1.15, 1.46], [2.34, 6.29, 6.25], [10.16, 9.29, 4.6], [4.92, 2.03, 7.11], [3.18, 0.51, 5.57], [0.79, 3.62, 2.1], [6.46, 5.68, 5.06], [8.24, 8.91, 2.82], [9.93, 1.88, 1.09], [4.67, 8.79, 2.08], [5.63, 4.76, 3.03], [7.21, 7.77, 0.44], [6.15, 7.11, 3.22], [4.55, 2.55, 4.59], [6.54, 7.34, 9.11], [6.46, 5.1, 7.61], [9.49, 0.06, 2.93], [7.19, 3.22, 5.86], [1.2, 4.63, 4.53], [9.32, 0.46, 9.28], [10.87, 6.14, 6.09], [3.03, 3.59, 2.79], [3.82, 10.86, 0.8], [1.27, 8.29, 9.06], [5.73, 9.56, 4.43], [10.49, 4.56, 8.68], [5.04, 1.5, 10.09], [5.16, 9.05, 10.63], [10.19, 4.54, 0.03], [0.66, 9.99, 7.93], [2.73, 8.89, 7.08], [0.61, 2.55, 8.69], [7.6, 1.51, 8.09], [9.37, 6.1, 4.27], [1.03, 4.14, 7.06], [9.17, 10.6, 0.46], [2.73, 8.46, 0.29], [8.43, 6.01, 2.12], [2.56, 1.42, 8.62], [1.24, 4.07, 10.8], [7.85, 10.61, 4.81], [5.57, 5.04, 10.0], [9.48, 4.1, 3.0], [8.72, 5.29, 6.4], [1.43, 2.0, 4.21], [8.15, 5.32, 9.66], [8.86, 2.74, 9.69], [5.24, 2.0, 1.82], [3.18, 6.28, 9.61]], "Si": [[4.07, 9.29, 0.65], [7.19, 4.79, 6.19], [3.97, 5.02, 10.16], [5.05, 8.39, 3.58], [1.09, 5.39, 5.97], [9.04, 10.27, 10.09], [8.93, 9.97, 3.79], [6.62, 8.44, 10.32], [1.61, 0.79, 5.26], [1.58, 3.44, 3.55], [9.02, 0.63, 1.51], [4.53, 1.37, 5.61], [6.68, 5.74, 9.07], [9.31, 4.25, 9.78]]}}, "density": {"method": "The volume that VASP's r²SCAN+rVV10 gave after the learned potential's quench.", "known_error": "It was 4% from the measured density (root mean square) in 45 oxide glasses and dense films.", "g_per_cm3": 2.1}, "thermal_conductivity": {"method": "Calculated by the harmonic theory of Allen and Feldman, in r²SCAN+rVV10 without spin, by our plane-wave PAW DFT code. That relaxed the cell's atoms again at its volume, to 0.003 eV/Å, and found its force constants by perturbation theory, at 500 eV and Γ. They were interpolated to 4×4×4 wavevectors, with the long-ranged forces of the Born charges. A mode's diffusivity sums its couplings to the others by the heat flux, and we gave that sum's delta function a Gaussian's standard deviation of 1.7 meV, which is four spacings of the lower half of the modes. The modes have Bose–Einstein statistics, and the structure is frozen at every temperature. Anharmonicity, the long free paths of sound waves, any electrons' heat and a film's interfaces are left out.", "known_error": "It usually reads low, and it failed its check on films. For about 55 bulk oxide glasses at room temperature, it gave a median 0.8 of the measured value, and 0.65 to 1.1 for eight in ten. About a quarter of those were measured as diffusivities, which we multiplied by our own heat capacities. For 19 oxide and nitride films the median was 0.8 too, but that range was 0.5 to 1.6, and it predicted the changes between one laboratory's films no better than assuming none. In–Zn and In–Ga–Zn oxides read 0.45 to 0.75, and no oxide of Hf or Zr could be checked. Other temperatures are nearly unchecked, and the cold values can be much lower still, as Si₃N₄'s was at 100 K.", "at_300_k_w_per_m_k": 0.777, "along_x_y_and_z_at_300_k_w_per_m_k": [0.808, 0.773, 0.75], "by_temperature_w_per_m_k": {"100 K": 0.387, "150 K": 0.536, "200 K": 0.642, "250 K": 0.719, "300 K": 0.777, "400 K": 0.856, "500 K": 0.906, "600 K": 0.94}}, "dielectric_response": {"method": "Perturbation theory in r²SCAN+rVV10 by our DFT code, on a shifted 2×2×2 mesh, with the ions' part from the harmonic modes at Γ. One soft mode can dominate that part in a cell.", "known_error": "These weren't themselves checked against measurements. In 356 oxide cells both constants were a median 2% above those of a method in VASP, whose static constant erred by about 25% against measured oxides. That one was 1.6 to 1.8 times too high for five of nine films with much La or Zr, and only 0.4 to 0.6 of the four highest measured constants, those of Nb₂O₅, SrTa₂O₆, LaLuO₃ and a bismuth borate.", "electronic_dielectric_constant": 2.15, "static_dielectric_constant": 4.0, "mean_born_charges_e": {"Al": 2.64, "B": 2.18, "O": -1.6, "Si": 3.21}}, "run_times": ["r²SCAN+rVV10 relaxation, perturbation theory with a field and Allen–Feldman sums in our DFT code (97 atoms): 390 s on 16 vCPUs (AMD EPYC)."]}